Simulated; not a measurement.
{"material": "amorphous Si₆₃Sr₂₁K₁₆ oxide", "nominal_atomic_percent": {"K": 6.27, "O": 60.78, "Si": 24.71, "Sr": 8.24}, "how_its_cells_were_made": "The learned potential PET-MAD-S 1.6 cooled 6 melts of about 98 atoms (starting temperature 3800 to 4300 K) at 84 to 95 K/ps, with its pressure corrected to DFT's, to 45% of their starting temperature, and then to 300 K in a few ps. VASP, in r²SCAN+rVV10 without spin, then relaxed each glass's atoms and volume at 0 K. Springs kept the hot anions from pairing. So fast a quench leaves more disorder than a real glass has, and the composition may really crystallise or unmix.", "cell": "Number 2 of 6. One cell's values scatter about the glass's.", "atoms_in_the_cell": {"K": 6, "O": 59, "Si": 24, "Sr": 8}, "structure": {"method": "A learned potential's quench, last relaxed in r²SCAN+rVV10 by our DFT code.", "cubic_cell_side_angstrom": 11.304, "positions_angstrom": {"K": [[1.72, 1.99, 3.97], [10.87, 0.36, 0.33], [11.14, 6.83, 6.71], [9.95, 8.84, 9.11], [4.79, 8.75, 3.59], [5.03, 2.26, 1.27]], "O": [[3.71, 10.23, 6.82], [8.68, 2.89, 1.42], [9.27, 5.11, 8.06], [6.32, 11.03, 10.89], [4.14, 9.79, 0.38], [8.02, 5.21, 5.21], [9.25, 3.94, 10.43], [5.94, 1.9, 4.61], [7.08, 7.77, 2.92], [2.08, 8.1, 7.02], [8.42, 1.46, 10.54], [6.52, 10.79, 3.46], [4.2, 3.52, 3.55], [10.37, 6.24, 4.32], [11.09, 4.0, 1.86], [3.31, 4.84, 1.55], [0.47, 10.98, 3.7], [10.05, 9.72, 6.63], [5.95, 7.03, 5.56], [0.97, 8.47, 2.75], [6.79, 5.43, 7.49], [10.55, 0.83, 5.51], [8.56, 7.47, 7.22], [0.07, 5.29, 9.73], [5.11, 5.99, 10.09], [9.57, 3.7, 3.91], [3.53, 6.16, 3.84], [9.38, 10.24, 3.61], [1.06, 1.84, 9.87], [6.19, 8.38, 10.88], [1.77, 4.44, 5.6], [10.47, 1.52, 2.8], [8.83, 10.26, 10.8], [1.1, 6.75, 0.82], [1.23, 10.69, 6.56], [2.51, 0.59, 0.3], [8.44, 5.57, 2.6], [3.69, 2.59, 5.94], [7.74, 6.65, 9.61], [7.62, 11.14, 8.58], [3.57, 2.68, 10.3], [5.24, 0.77, 7.94], [1.55, 2.32, 7.28], [2.41, 9.33, 4.72], [4.8, 9.73, 9.11], [10.6, 3.06, 8.31], [7.16, 6.32, 0.65], [8.46, 1.22, 4.3], [7.25, 2.27, 7.47], [2.96, 0.29, 9.06], [2.7, 10.43, 2.45], [3.22, 4.43, 7.84], [10.91, 0.56, 8.06], [6.98, 11.25, 6.05], [1.44, 9.45, 0.36], [6.67, 3.38, 10.95], [5.78, 5.37, 2.67], [10.32, 8.34, 0.87], [5.53, 4.38, 5.62]], "Si": [[2.63, 1.43, 10.19], [9.96, 3.03, 2.44], [1.52, 9.83, 3.46], [0.59, 8.23, 1.15], [6.4, 6.76, 10.58], [10.04, 0.35, 3.95], [6.57, 5.62, 5.86], [9.16, 5.29, 4.03], [10.95, 10.99, 6.65], [8.15, 2.94, 11.16], [6.97, 0.6, 4.48], [7.83, 11.29, 10.19], [6.82, 0.74, 7.48], [5.36, 9.72, 10.62], [7.01, 6.33, 2.27], [0.44, 1.91, 8.37], [4.15, 10.91, 8.2], [2.7, 10.37, 0.83], [4.88, 3.06, 4.94], [2.52, 3.54, 6.7], [4.18, 5.07, 2.86], [2.31, 9.52, 6.35], [8.08, 6.26, 8.08], [10.2, 4.38, 9.18]], "Sr": [[10.01, 5.9, 0.55], [1.22, 5.69, 3.17], [8.11, 8.87, 5.32], [2.61, 5.21, 10.62], [9.1, 2.86, 6.2], [3.57, 6.38, 6.25], [8.16, 9.53, 1.72], [5.44, 3.63, 8.86]]}}, "density": {"method": "The volume that VASP's r²SCAN+rVV10 gave after the learned potential's quench.", "known_error": "It was 4% from the measured density (root mean square) in 45 oxide glasses and dense films.", "g_per_cm3": 2.94}, "thermal_conductivity": {"method": "Calculated by the harmonic theory of Allen and Feldman, in r²SCAN+rVV10 without spin, by our plane-wave PAW DFT code. That relaxed the cell's atoms again at its volume, to 0.003 eV/Å, and found its force constants by perturbation theory, at 500 eV and Γ. They were interpolated to 4×4×4 wavevectors, with the long-ranged forces of the Born charges. A mode's diffusivity sums its couplings to the others by the heat flux, and we gave that sum's delta function a Gaussian's standard deviation of 1.3 meV, which is four spacings of the lower half of the modes. The modes have Bose–Einstein statistics, and the structure is frozen at every temperature. Anharmonicity, the long free paths of sound waves, any electrons' heat and a film's interfaces are left out.", "known_error": "It usually reads low, and it failed its check on films. For about 55 bulk oxide glasses at room temperature, it gave a median 0.8 of the measured value, and 0.65 to 1.1 for eight in ten. About a quarter of those were measured as diffusivities, which we multiplied by our own heat capacities. For 19 oxide and nitride films the median was 0.8 too, but that range was 0.5 to 1.6, and it predicted the changes between one laboratory's films no better than assuming none. In–Zn and In–Ga–Zn oxides read 0.45 to 0.75, and no oxide of Hf or Zr could be checked. Other temperatures are nearly unchecked, and the cold values can be much lower still, as Si₃N₄'s was at 100 K.", "at_300_k_w_per_m_k": 0.69, "along_x_y_and_z_at_300_k_w_per_m_k": [0.733, 0.584, 0.753], "by_temperature_w_per_m_k": {"100 K": 0.395, "150 K": 0.511, "200 K": 0.59, "250 K": 0.647, "300 K": 0.69, "400 K": 0.75, "500 K": 0.788, "600 K": 0.813}}, "dielectric_response": {"method": "Perturbation theory in r²SCAN+rVV10 by our DFT code, on a shifted 2×2×2 mesh, with the ions' part from the harmonic modes at Γ. One soft mode can dominate that part in a cell.", "known_error": "These weren't themselves checked against measurements. In 356 oxide cells both constants were a median 2% above those of a method in VASP, whose static constant erred by about 25% against measured oxides. That one was 1.6 to 1.8 times too high for five of nine films with much La or Zr, and only 0.4 to 0.6 of the four highest measured constants, those of Nb₂O₅, SrTa₂O₆, LaLuO₃ and a bismuth borate.", "electronic_dielectric_constant": 2.44, "static_dielectric_constant": 7.75, "mean_born_charges_e": {"K": 1.19, "O": -1.71, "Si": 3.11, "Sr": 2.4}}, "run_times": ["r²SCAN+rVV10 relaxation, perturbation theory with a field and Allen–Feldman sums in our DFT code (97 atoms): 463 s on 16 vCPUs (AMD EPYC)."]}